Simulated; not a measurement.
{"formula": "Ca3YIn4", "space_group": "P4/mmm", "property": "electric field gradients and quadrupole couplings", "method": {"name": "r²SCAN", "program": "dft", "known_error": "In our tests on 74 crystals, 83 quadrupole couplings of various elements lay typically 10% from the measured ones, and within 25% four times in five, though small ones can be far off."}, "notes": ["The gradients are for atoms at rest. Vzz is the tensor's principal value of largest size. A coupling is the size of eQVzz/h, for the isotope's tabulated quadrupole moment Q (Stone, IAEA, INDC(NDS)-0833, 2021). A site's number counts its element's sites in the structure's order.", "Spin–orbit coupling is left out, which can move the gradients at and beside In. In our tests it moved some heavy elements' by next to nothing, and Bi's in Bi₂Se₃ by over half."], "caution": "Some of these results are doubtful; see the notes after them.", "structure": {"cell": {"a": 3.8, "c": 15.411}, "sites": [["Ca", "1a", 0, 0, 0], ["Ca", "2g", 0, 0, 0.2525], ["Y", "1b", 0, 0, 0.5], ["In", "2h", 0.5, 0.5, 0.1275], ["In", "2h", 0.5, 0.5, 0.3799]], "relaxed_in": "r²SCAN", "starting_structure": "a calculated one from the Alexandria database"}, "values": {"sites": {"Ca1": {"Vzz_1e21_V_per_m2": -0.21, "asymmetry": 0.0, "isotope": "43Ca", "quadrupole_coupling_size_MHz": 0.205, "highest_NQR_line_MHz": 0.044}, "Ca2": {"Vzz_1e21_V_per_m2": -0.15, "asymmetry": 0.0, "isotope": "43Ca", "quadrupole_coupling_size_MHz": 0.146, "highest_NQR_line_MHz": 0.031}, "Y": {"Vzz_1e21_V_per_m2": 2.83, "asymmetry": 0.0}, "In1": {"Vzz_1e21_V_per_m2": -1.24, "asymmetry": 0.0, "Vzz_axis": "along c", "isotope": "115In", "quadrupole_coupling_size_MHz": 23.2, "highest_NQR_line_MHz": 3.86}, "In2": {"Vzz_1e21_V_per_m2": 0.73, "asymmetry": 0.0, "Vzz_axis": "along c", "isotope": "115In", "quadrupole_coupling_size_MHz": 13.7, "highest_NQR_line_MHz": 2.28}}}, "ground_state": {"method": "r²SCAN", "program": "dft", "energy_above_hull_meV_per_atom": 6, "magnetic_order": "none"}, "notes_on_the_results": {"notes": ["At In1, a coarser mesh of k-points changes the gradient by 16%.", "By Löwdin's projections, In1's p orbital along the axis of Vzz holds 0.81 electrons, and the two across it 0.78 each on average; In2's p orbital along the axis of Vzz holds 0.78 electrons, and the two across it 0.79 each on average. These counts move charge from anions to cations, so they compare only between sites with like neighbours, and to about 0.03 electron. In our tests an imbalance of under 0.2 electron followed the gradient poorly.", "At Ca1, Ca2 and Y, a coarser mesh of k-points may change the gradient by up to a quarter, or by 0.04 × 10²¹ V/m² where it is small."]}, "run_times": {"this_property": ["r²SCAN single point with electric field gradients (8 atoms, 1,800 k-points): 11 s on 16 vCPUs (AMD EPYC).", "r²SCAN single point with electric field gradients (8 atoms, 864 k-points): 30 s on 4 vCPUs (AMD EPYC).", "r²SCAN single point (8 atoms, 392 k-points): 27 s on 4 vCPUs (AMD EPYC).", "Together these used 6.7 vCPU-minutes."]}}